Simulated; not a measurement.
{"formula": "NiRe2O8·4H2O", "space_group": "P-1", "property": "relaxed structure and formation energy", "method": {"name": "r²SCAN+U+rVV10 (U = 2.4 eV on Ni)", "program": "dft", "known_error": "On molecular and organic crystals with hydrogen in our tests, none with a Hubbard U, it put 14 formation energies 0.1 eV per atom below their measured enthalpies, and made volumes 5% too small, on average. Its competing phases and elements may have used any of our builds. Put on one zero, their energies agreed within 0.13 meV per atom in nine of ten, but about one magnetic run in fifty ended in another state."}, "notes": ["The values with spin–orbit coupling rest on a further run, with no atom moved and the spins started along c. All the others leave it out.", "The hull is built from a list of measured and predicted phases of these elements, in the same method. Most of those were relaxed by a learned potential and then loosely by DFT, which in a few left the potential's cell as it was.", "The energies of the metals with a U, and of O₂, F₂ and Cl₂, each have a shift that is fitted to measured formation enthalpies.", "The formation energy leaves out zero-point energy, which matters with so much hydrogen.", "A label such as O1 counts that element's sites, in the structure's order.", "Our list of phases has no other structure of this formula, so none was compared.", "In our tests on oxides of divalent Mn or Ni, the gap in r²SCAN with a U was mostly too narrow, by up to 1.8 eV.", "r²SCAN+U+rVV10 can choose the wrong magnetic order, or give one to a crystal that really has none."], "caution": "Some of these results are doubtful; see the notes after them.", "structure": {"cell": {"a": 6.807, "b": 6.289, "c": 6.89, "alpha": 66.06, "beta": 70.04, "gamma": 72.07}, "sites": [["Ni", "1a", 0, 0, 0], ["Re", "2i", 0.4269, 0.6727, 0.7108], ["O", "2i", 0.0188, 0.3341, 0.7822], ["O", "2i", 0.1225, 0.0837, 0.1849], ["O", "2i", 0.2984, 0.8993, 0.8197], ["O", "2i", 0.3031, 0.3191, 0.3863], ["O", "2i", 0.3263, 0.7186, 0.496], ["O", "2i", 0.386, 0.4047, 0.9112], ["H", "2i", 0.1259, 0.3303, 0.6459], ["H", "2i", 0.104, 0.5457, 0.2598], ["H", "2i", 0.1951, -0.0433, 0.2915], ["H", "2i", 0.2198, 0.1928, 0.0925]], "relaxed_in": "r²SCAN+U+rVV10 (U = 2.4 eV on Ni)", "before_relaxation": {"source": "a measured one from the Crystallography Open Database", "space_group": "P-1", "cell": {"a": 6.658, "b": 6.763, "c": 7.161, "alpha": 65.38, "beta": 70.27, "gamma": 71.65}, "sites": [["Ni", "1a", 0, 0, 0], ["Re", "2i", 0.4153, 0.6792, 0.709], ["O", "2i", 0.0141, 0.305, 0.7707], ["O", "2i", 0.152, 0.0754, 0.1596], ["O", "2i", 0.2956, 0.8891, 0.8211], ["O", "2i", 0.3109, 0.3255, 0.3833], ["O", "2i", 0.3123, 0.7276, 0.5061], ["O", "2i", 0.3748, 0.4317, 0.897], ["H", "2i", 0.0796, 0.2952, 0.6729], ["H", "2i", 0.1172, 0.6188, 0.2367], ["H", "2i", 0.1679, 0.0308, 0.2675], ["H", "2i", 0.2378, 0.1931, 0.0588]]}}, "values": {"formation_energy_eV_per_atom": -1.395, "energy_above_hull_meV_per_atom": 0, "band_gap_eV": 3.59, "gap_is_direct": false, "least_direct_gap_eV": 3.75, "density_g_per_cm3": 4.22, "volume_Å3_per_atom": 10.8, "magnetic_order": "ferromagnetic", "kind_of_order_is_decided_in_this_method": false, "net_moment_μB_per_formula_unit": 2.0, "formation_energy_with_spin_orbit_eV_per_atom": -1.389, "band_gap_with_spin_orbit_eV": 3.56, "dimensions_of_bonding": 0, "is_polar": false, "nearest_neighbours_Å": {"O–H": 0.97, "Re–O": 1.72, "Ni–O": 2.03}, "neighbours": {"Ni": "6 O (2 at 2.03, 2 at 2.04 and 2 at 2.05 Å) [NiO₆ octahedron, angles 86 to 94°]", "Re": "4 O (2 at 1.72 and 2 at 1.74 Å) [ReO₄ tetrahedron]", "O1 and O2": "2 H at 0.97 to 0.98 Å (106 to 107° apart) and 1 Ni at 2.03 to 2.04 Å", "O3": "1 Re at 1.74 Å and 1 Ni at 2.05 Å (Re–O–Ni 136°)", "O4, O5 and O6": "1 Re at 1.72 to 1.74 Å", "H1, H2, H3 and H4": "1 O at 0.97 to 0.98 Å, facing 1 O at 1.80 to 1.83 Å (O–H···O 170 to 179°)"}, "shortest_distances_of_other_pairs_Å": {"Ni–Re": 3.51, "Re–Re": 3.99}, "lowest_mixture_of_other_formulas": [{"formula": "H2O", "space_group": "R-3", "share_of_atoms": 0.522, "formation_energy_eV_per_atom": -1.085, "structure_is_from": "the Materials Project"}, {"formula": "NiRe2O8", "space_group": "P-3m1", "share_of_atoms": 0.478, "formation_energy_eV_per_atom": -1.7, "structure_is_from": "the Materials Project"}], "energy_above_that_mixture_meV_per_atom": -17}, "measured": ["The calculation began from the structure of COD 8104003 (Mujica et al., Zeitschrift für Kristallographie - New Crystal Structures 212, 295, 1997).", "Measured on Ni(ReO4)2(H2O)4 (phase not stated): density 3.95 g/cm³.", "Measured: volume 11.75 Å³/atom (diffraction)."], "notes_on_the_results": {"notes": ["DFT reaches this structure both by itself and after a learned potential has taken the relaxation's first steps. No distortion of lower symmetry was looked for, except any that an order of spins or orbitals brings, so the crystal may be unstable against one.", "Another state ties with parallel spins, which are shown by convention.", "The lowest orders that were compared lie within 1 meV per magnetic atom of each other, so in this method the crystal would order only below about 10 K, if at all, unless other pairs of spins couple more strongly.", "Its volume ends 8% smaller and its cell's b ends 7% shorter than in the measured structure from which it began. The calculation leaves out thermal and zero-point expansion.", "Through its 6 O, Ni shares corners with 2 Re. Through its 4 O, Re shares a corner with 1 Ni.", "The strongest bonds, judged by their lengths, form separate NiRe₂O₁₂H₈ groups, and the shortest contact between those is O–H at 1.80 Å. Between atoms other than H it is O–O at 2.76 Å.", "The formation energy is relative to Ni's fitted energy, hcp Re, O₂'s fitted energy and H₂ molecules.", "The magnetic order is undecided, since the lowest states are too close to rank with confidence.", "The gap depends on the order: in r²SCAN+U+rVV10 and on the same k-points, another state, with opposed spins and no net moment, has a gap that is 0.10 eV wider.", "Occupations of the d shells' natural orbitals, out of 1 for each spin, with U = 2.4 eV on Ni: Ni, majority 1.00 × 4, 0.99 and minority 1.00, 0.99 × 2, 0.13, 0.12.", "The band gap runs from the top of the valence bands at the zone-boundary point k = (0.5, 0, 0) in the majority spin to the bottom of the conduction bands at the zone-boundary point k = (0, 0, 0.5) in the other. The least direct gap within one spin lies at Γ. Here k is in the reciprocal axes of the conventional cell."]}, "run_times": {"relaxation_and_ground_state": ["The learned potential PET-OMat, first guess at the structure, which DFT may not use (23 atoms): 14 s on 4 vCPUs (AMD EPYC).", "r²SCAN+U+rVV10 single point, 22 runs: from 7 s (23 atoms, 48 k-points, light settings) to 37 s (46 atoms, 72 k-points, spin-polarised, light settings) on 16 vCPUs (AMD EPYC), summing to 5.5 min.", "r²SCAN+U+rVV10 relaxation, 9 runs (spin-polarised): from 9 s (23 atoms, 24 k-points, 2 steps) to 43 s (46 atoms, 24 k-points, 11 steps) on 16 vCPUs (AMD EPYC), summing to 3.9 min.", "r²SCAN+U+rVV10 single point with band energies, 4 runs (23 atoms, spin-polarised): from 9 s (24 k-points, bands at 17 k-points) to 34 s (180 k-points, bands at 156 k-points) on 16 vCPUs (AMD EPYC), summing to 91 s.", "r²SCAN+U+rVV10+SOC single point with band energies (23 atoms, 24 k-points, bands at 17 k-points): 20 s on 16 vCPUs (AMD EPYC).", "Together these used 3.0 vCPU-hours."]}}